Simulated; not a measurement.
{"formula": "ScRuPtIn", "space_group": "F-43m", "property": "orbital make-up of the electronic states", "method": {"name": "r²SCAN, with Löwdin's projections of the states", "program": "our DFT code", "known_error": "In our tests on 61 crystals, our DFT code and VASP agreed within 0.05 eV on a centre and 1 point on a share nine times in ten, but another choice of orbitals often changes a share by 10 to 60% of itself, and typically moves a centre by 0.1 eV, or by 0.3 for an early metal's d and 0.7 for a metal's p."}, "notes": ["Our DFT code projects the states on free atoms' orbitals, made orthogonal by Löwdin's method, and our own script averages over energy, so counts and shares are approximate.", "A shell's centre is the mean energy of the middle 80% of its filled states, over all its element's atoms, and its marks are the means around their 10% and 90% points. Its count includes its share of the bonds, so a formally empty shell has one too.", "Energies are from the Fermi level, and states are counted down to −12 eV, or −17 for Sc 3d, In 5s and In 5p. A shell may have gaps between its marks, so its centre is a mean and needn't be a level. Weight in a distant band can pull a mark far out, and the centre too.", "Densities of states are of both spins, and are converged to about 5%, except beside narrow peaks and in dips. Those at the Fermi level are averaged over about 0.1 eV, so beside a steep edge they take in its tail.", "The rest of the states lies in shells that aren't named, such as most elements' outer s, or in no orbital, as between the atoms. Most metals' empty p shells aren't projected on, so their neighbours' counts and shares take in part of that weight.", "The d shell of Sc is wide enough to take in part of the neighbours' states, so its weight in the filled states and at the Fermi level can be too high.", "These states are calculated without spin–orbit coupling, which would split In 5p and Pt 5d."], "structure": {"cell": {"a": 6.441}, "sites": [["Sc", "4a", 0, 0, 0], ["Ru", "4c", 0.25, 0.25, 0.25], ["Pt", "4d", 0.75, 0.75, 0.75], ["In", "4b", 0.5, 0.5, 0.5]], "relaxed_in": "r²SCAN", "starting_structure": "a calculated one from the Alexandria database"}, "values": {"filled_shells": {"Sc 3d": {"electrons_per_atom": 1.8, "centre_eV": -2.84, "lower_mark_eV": -5.8, "upper_mark_eV": -0.8}, "Ru 4d": {"electrons_per_atom": 7.6, "centre_eV": -2.06, "lower_mark_eV": -4.3, "upper_mark_eV": -1.1}, "Pt 5d": {"electrons_per_atom": 8.9, "centre_eV": -4.1, "lower_mark_eV": -5.2, "upper_mark_eV": -2.4}, "In 5s": {"electrons_per_atom": 1.1, "centre_eV": -6.9, "lower_mark_eV": -8.6, "upper_mark_eV": -2.2}, "In 5p": {"electrons_per_atom": 2.3, "centre_eV": -3.79, "lower_mark_eV": -6.1, "upper_mark_eV": -1.2}}, "states_at_the_fermi_level_per_eV_per_atom": 0.14, "mean_states_per_eV_per_atom_in_ranges_from_the_fermi_level": {"−1.5 to 0 eV": 0.52, "−0.3 to 0 eV": 0.09, "0 to 0.3 eV": 0.35, "0 to 1.5 eV": 0.57}, "shares_at_the_fermi_level_percent": {"Ru 4d": 41, "Sc 3d": 22, "In 5p": 16, "Pt 5d": 14, "the rest": 6}, "states_at_the_fermi_level_per_eV_per_atom_of_its_element": {"Sc 3d": 0.12, "Ru 4d": 0.23, "Pt 5d": 0.079, "In 5s": 0.002, "In 5p": 0.086}}, "ground_state": {"method": "r²SCAN", "program": "our DFT code", "energy_above_hull_meV_per_atom": 17, "magnetic_order": "none"}, "notes_on_the_results": {"notes": ["Within 1.5 eV of the Fermi level the density of states, per eV and atom and averaged over about 0.1 eV, is highest (1.85) at the lower end of that range. Within 1.5 eV of the Fermi level it is lowest (0.081) at −0.25 eV."]}, "run_times": {"this_property": ["Our DFT code, r²SCAN single point with density of states (4 atoms, 10×10×10 k-mesh, 18×18×18 k-mesh for the density of states): 24 s on 4 vCPUs (AMD EPYC)."]}}